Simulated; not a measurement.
{"formula": "BeAlSiO4(OH)", "space_group": "P2_1/c", "property": "the thermal expansion, the Grüneisen parameter, and the volume and bulk modulus when warm", "method": {"name": "quasi-harmonic phonons, starting from the crystal as relaxed in r²SCAN", "program": "The DFT code; the learned potential PET-OMAD; the learned potential PET-MAD; the learned potential PET-OMat", "settings": {"functional": "PBEsol", "axes": false}, "run_in": "PBEsol", "by_quantity": ["bulk modulus: PBEsol, Reuss's bound at 300 K, on the crystal relaxed again in that", "Grüneisen parameter: PBEsol, quasi-harmonic to first order, at 300 K, on the crystal relaxed again in that", "heat capacity: PBEsol, quasi-harmonic to first order, at constant pressure, with the electrons' part, if any, at 300 K, on the crystal relaxed again in that", "linear thermal expansion: PBEsol, quasi-harmonic to first order, at 300 K, on the crystal relaxed again in that; a mean over directions", "mean linear thermal expansion: PBEsol, quasi-harmonic to first order, on the crystal relaxed again in that; a mean over directions"], "in_general": "Phonons at a few wavevectors are calculated with the crystal pulled and pushed, after relaxing it in the chosen functional. Grüneisen's relation gives the expansion, at the volume of 0 K. Further anharmonicity and magnetic disorder are left out. For 50 simple crystals at 300 K, PBEsol and r²SCAN were typically 5–10% off measurement, and one time in ten a quarter off (Adachi, 2009; Corruccini and Gniewek, 1961; others). The DFT code gives the forces and stresses. Our own scripts take the compliance and the phonons by finite differences, and sum over the modes. Learned potentials, on structures that they relaxed, usually guide the choice of wavevectors and swelling.", "caveats": ["Learned potentials only chose its wavevectors and screened its stability.", "This first-order formula was chosen here over the full quasi-harmonic one because it matched measured expansions better, and this crystal may have been among those compared."]}, "caution": "Some of these results are doubtful; see the notes after them.", "values": {"mean_linear_thermal_expansion_at_300_K_by_PBEsol_in_10⁻⁶/K": 4.9, "mean_linear_thermal_expansion_from_300_to_1000_K_by_PBEsol_in_10⁻⁶/K": 7.1, "mean_Grüneisen_parameter_at_300_K_by_PBEsol": 0.77, "thermal_pressure_coefficient_at_300_K_by_PBEsol_in_MPa/K": 2.09, "Reuss_bulk_modulus_at_300_K_by_PBEsol_in_GPa": "142.3 (and 146.1 at 0 K without vibrations)", "heat_capacity_at_constant_pressure_at_300_K_by_PBEsol_in_J/(K·mol_of_atoms)": 14.4, "volume_at_300_K_with_vibrations_by_PBEsol_in_Å³_per_atom": "8.81 (and 8.71 without them)", "mean_linear_thermal_expansion_at_300_K_in_the_full_quasi-harmonic_approximation_by_PBEsol_in_10⁻⁶/K": 4.9, "share_of_the_positive_part_of_the_expansion_at_300_K_that_modes_with_a_negative_Grüneisen_parameter_cancel_by_PBEsol_in_%": 0}, "structure": {"cell": {"a": 4.632, "b": 14.328, "c": 4.778, "beta": 100.26}, "sites": [["Be", "4e", 0.043, 0.1989, 0.3262], ["Al", "4e", 0.4574, 0.555, 0.2486], ["H", "4e", 0.512, 0.2043, 0.4783], ["Si", "4e", 0.0362, 0.6004, 0.6771], ["O", "4e", 0.0261, 0.7002, 0.8434], ["O", "4e", 0.1517, 0.6229, 0.3789], ["O", "4e", 0.2631, 0.5324, 0.8815], ["O", "4e", 0.2891, 0.0532, 0.8991], ["O", "4e", 0.3789, 0.168, 0.3418]], "relaxed_in": "r²SCAN", "starting_structure": "a measured one from the Crystallography Open Database"}, "notes_on_the_results": {"notes": ["Thermal expansion, quasi-harmonic to first order, in the DFT code with PBEsol, after relaxing the crystal again in that method, to 8.71 Å³ per atom. The phonons are frozen waves at one special wavevector, in a supercell of 72 atoms, with the crystal pulled and pushed by up to 0.8%. The wavevectors were chosen by the learned potentials PET-OMAD and PET-MAD, which give 6.7 and 5.3 × 10⁻⁶/K for the mean coefficient, on structures that the potentials relaxed and DFT didn't. In our tests on smaller cells such a set typically missed a denser one's mean coefficient by 1%, and one time in ten by 4%.", "At 300 K the mean linear coefficient is 4.9 × 10⁻⁶/K. The mean coefficient is 0.8 at 100 K, 3.1 at 200 K, 6.0 at 400 K, 6.8 at 500 K, 7.5 at 700 K, 8.0 at 1000 K and 8.2 at 1300 K, and averages 7.1 from 300 to 1000 K. The modes and the stiffness are kept as at 0 K, so a real crystal's coefficient usually rises further when hot.", "At 300 K the coefficient is the mean Grüneisen parameter, 0.77, times the heat capacity, 2.71 J/(K cm³), over three times the bulk modulus, 142.9 GPa by Reuss's bound, all at the volume that zero-point motion gives at 0 K. The first two multiply to the thermal pressure coefficient, by which the pressure rises at fixed volume: 2.09 MPa/K. The full quasi-harmonic approximation, which lets the crystal soften as it swells and here, as a simplification, takes each frequency as a straight line in the strain, gives 4.9 × 10⁻⁶/K, and in insulators tends to overshoot.", "The lowest third of the modes, at 272 cm⁻¹ on average and with 65% of their kinetic energy on O, have a Grüneisen parameter of 0.63, and add 2.0 × 10⁻⁶/K to the mean coefficient. For the middle third (527 cm⁻¹, 59% on O) those are 0.90 and 2.0, and for the highest (1166 cm⁻¹, 42% on O) 0.93 and 0.9. In our test, a finer set of wavevectors typically moved such a parameter by under 0.1, but by up to 0.4, and a frequency by up to 6%. Modes with a negative Grüneisen parameter cancel under 1% of what the rest adds.", "Zero-point motion changes the static crystal's volume by +1.01%, and warming to 300 K by a further +0.19%, which makes 8.81 Å³ per atom. That takes the bulk modulus from the static crystal's 146.1 GPa to 142.3. The heat capacity at 300 K is 14.4 J/(K·mol of atoms) at constant volume, and 14.4 at constant pressure.", "The calculated modes' frequencies follow, in cm⁻¹ at the volume of 0 K, with each one's Grüneisen parameter under an even pressure in brackets. At q = (1/2, 1/2, 0): 2 × 140 (0.51), 2 × 164 (0.11), 2 × 191 (0.76), 2 × 201 (0.00), 2 × 210 (0.42), 2 × 225 (0.95), 2 × 256 (0.67), 2 × 260 (0.59), 2 × 265 (0.45), 2 × 274 (0.73), 2 × 297 (0.75), 2 × 312 (1.05), 2 × 328 (0.42), 2 × 340 (0.79), 2 × 345 (0.75), 2 × 350 (1.14), 2 × 364 (0.57), 2 × 371 (0.87), 2 × 377 (0.37), 2 × 397 (0.62), 2 × 432 (0.86), 2 × 443 (0.91), 2 × 446 (0.91), 2 × 459 (1.02), 2 × 501 (0.62), 2 × 509 (0.67), 2 × 533 (0.89), 2 × 536 (0.93), 2 × 568 (1.04), 2 × 569 (0.97), 2 × 588 (0.83), 2 × 605 (1.00), 2 × 619 (1.19), 2 × 624 (0.86), 2 × 633 (2.10), 2 × 646 (0.89), 2 × 655 (1.04), 2 × 707 (1.43), 2 × 725 (1.04), 2 × 736 (1.16), 2 × 791 (1.05), 2 × 821 (1.03), 2 × 850 (0.91), 2 × 867 (0.91), 2 × 875 (0.87), 2 × 888 (0.92), 2 × 893 (0.85), 2 × 921 (0.83), 2 × 950 (0.75), 2 × 1014 (0.10), 2 × 1047 (0.67), 2 × 1088 (0.10), 2 × 3579 (−0.10), 2 × 3581 (−0.09). Here q is in the reciprocal axes of the conventional cell.", "In DFT the crystal is stable at the wavevectors that were calculated, near the volume that zero-point motion gives it, and hasn't been tested elsewhere. It is stable throughout the zone in the learned potentials PET-OMAD, PET-MAD and PET-OMat, on structures that the potentials relaxed and DFT didn't. Left out are defects, melting and other changes of phase, and any anharmonicity beyond the modes' shift with strain."], "on_the_method": {"caveats": ["The wavevectors were chosen by the learned potentials PET-OMAD and PET-MAD, which give 6.7 and 5.3 × 10⁻⁶/K for the mean coefficient, on structures that the potentials relaxed and DFT didn't. In our tests on smaller cells such a set typically missed a denser one's mean coefficient by 1%, and one time in ten by 4%.", "For the middle third (527 cm⁻¹, 59% on O) those are 0.90 and 2.0, and for the highest (1166 cm⁻¹, 42% on O) 0.93 and 0.9. In our test, a finer set of wavevectors typically moved such a parameter by under 0.1, but by up to 0.4, and a frequency by up to 6%."]}}, "run_times": {"this_calculation": ["PBEsol single point (36 atoms, 30 k-points): 11 s on 4 vCPUs (Intel Xeon).", "PBEsol single point, 121 runs: from 4 s (36 atoms, 100 k-points) to 26 s (72 atoms, 24 k-points) on 16 vCPUs, summing to 19 min.", "PBEsol relaxation (36 atoms, 30 k-points, 6 steps): 7 s on 16 vCPUs (AMD EPYC).", "The learned potential PET-OMAD, relaxation, and quasi-harmonic phonons in supercells (36-atom unit cell): 2.3 min on 16 vCPUs (AMD EPYC).", "The learned potential PET-MAD, relaxation, and quasi-harmonic phonons in supercells (36-atom unit cell): 3.0 min on 16 vCPUs (AMD EPYC).", "The learned potential PET-OMat, relaxation, and quasi-harmonic phonons in supercells (36-atom unit cell): 2.2 min on 16 vCPUs (AMD EPYC).", "Together these used 7.1 vCPU-hours."]}}